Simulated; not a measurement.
{"formula": "Dy6FeSb2", "space_group": "P-62m", "property": "Raman spectrum", "method": {"name": "harmonic modes at Γ, from force constants by displacements in r²SCAN+rVV10", "program": "Our DFT code, with our own scripts for the modes and their symmetries", "known_error": "In our tests on 8 metals, half of 23 measured Raman lines were met within 2.1%, but three were 13 to 15% off."}, "notes": ["Only a few kinds of bond are examined in naming a mode's motion, so it may also stretch others.", "The lines' areas aren't calculated.", "Scattering by magnons is left out.", "The k-points can move a metal's low modes far: in our tests a denser mesh raised one by half in one metal, and made a large imaginary one real in another.", "Our tests of these vibrations against measurement had no crystal with a partly filled 4f shell in the core.", "The values leave out spin–orbit coupling.", "The remaining notes are on the crystal's structure and ground state.", "Dy is calculated as trivalent, with its 4f electrons held in the core, so their moment and levels are left out. Its PAW file is pslibrary's, regenerated with an added f projector that was set by agreement with VASP.", "r²SCAN puts the magnetic metals Cr, Fe and Co too low in energy beside many of their compounds, so one that has been made can seem unstable, most of all where that element is among its competing phases.", "The ground state's values with spin–orbit coupling are our DFT code's without it, plus the changes that VASP finds in r²SCAN, since our DFT code can't add it with our PAW files that hold 4f electrons in the core.", "r²SCAN+rVV10 can give a metal moments that are too large, or that the real one lacks, and can choose the wrong order."], "caution": "Some of these results are doubtful; see the notes after them.", "structure": {"cell": {"a": 8.176, "c": 4.123}, "sites": [["Dy", "3f", 0.4035, 0, 0], ["Dy", "3g", 0.7623, 0, 0.5], ["Fe", "1a", 0, 0, 0], ["Sb", "2d", "1/3", "2/3", 0.5]], "relaxed_in": "r²SCAN+rVV10", "starting_structure": "a measured one from the Crystallography Open Database"}, "values": {"lines_allowed_by_symmetry": 10, "strongest_line_cm-1": null, "strongest_line_percent_of_area": null, "strongest_line_efficiency_1e-9_per_cm_per_sr": null, "total_efficiency_1e-9_per_cm_per_sr": null, "lines": [{"frequency_cm-1": 69, "symmetry": "E′", "kinetic_energy_and_motion": "Dy 68%, Fe 16%, Sb 15%"}, {"frequency_cm-1": 81, "symmetry": "A1′", "kinetic_energy_and_motion": "Dy 100%"}, {"frequency_cm-1": 86, "symmetry": "E′", "kinetic_energy_and_motion": "Dy 85%"}, {"frequency_cm-1": 89, "symmetry": "E″", "kinetic_energy_and_motion": "Dy 100%"}, {"frequency_cm-1": 96, "symmetry": "E″", "kinetic_energy_and_motion": "Dy 100%"}, {"frequency_cm-1": 109, "symmetry": "E′", "kinetic_energy_and_motion": "Dy 73%, Sb 26%"}, {"frequency_cm-1": 125, "symmetry": "A1′", "kinetic_energy_and_motion": "Dy 100%"}, {"frequency_cm-1": 131, "symmetry": "E′", "kinetic_energy_and_motion": "Sb 61%, Dy 25%; stretches Dy–Sb"}, {"frequency_cm-1": 138, "symmetry": "E′", "kinetic_energy_and_motion": "Sb 65%, Dy 35%; stretches Dy–Sb"}, {"frequency_cm-1": 157, "symmetry": "E′", "kinetic_energy_and_motion": "Fe 57%, Dy 36%"}], "optical_modes_by_where_symmetry_allows_them": {"Raman": "2A1′ + 2E″", "infrared": "3A2″", "Raman and infrared": "6E′", "neither Raman nor infrared": "A1″ + 2A2′"}}, "ground_state": {"method": "r²SCAN+rVV10", "program": "our DFT code", "energy_above_hull_meV_per_atom": 20, "magnetic_order_without_4f_moments": "ferrimagnetic", "kind_of_order_is_decided_in_this_method": false}, "notes_on_the_results": {"notes": ["In r²SCAN+rVV10 the crystal has no gap, so any laser would be in resonance.", "Its harmonic spectrum, by frozen waves, isn't settled, since shifts of the atoms by about 0.003 Å changed the energy or the moments by more than harmonic forces allow. So its stability isn't known, and the same may have spoilt the numbers here.", "The remaining notes are on the crystal's structure and ground state.", "The magnetic order is undecided, since the lowest states are too close to rank with confidence.", "Its lanthanide's own metal may have a lower magnetic order or stacking than we have counted, which could raise the energy above the hull slightly."]}, "run_times": {"this_property": ["Our DFT code, r²SCAN+rVV10 finite-difference Γ-point phonons with their ground state (9 atoms, 432 k-points, spin-polarised): 21 min on 16 vCPUs (Intel Xeon)."]}}